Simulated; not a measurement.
{"formula": "MnFeSiO4", "space_group": "Pnma", "property": "orbital make-up of the electronic states", "method": {"name": "r²SCAN+U (U = 1.7 eV on Mn and 2.5 eV on Fe), with Löwdin's projections of the states", "program": "our DFT code", "known_error": "In our tests on eleven compounds of Cr to Ni, VASP's U, which acts on other orbitals than our DFT code's, gave the d states 1 to 9 points more of the valence edge, in one made the lowest empty state another band's, and moved the d states' centre up by up to 0.4 eV and the anion's p down by up to 0.6 in the five where those were compared, while another choice of orbitals often changes a share by 10 to 60% of itself."}, "notes": ["Our DFT code projects the states on free atoms' orbitals, made orthogonal by Löwdin's method, and our own script averages over energy, so counts and shares are approximate.", "A shell's centre is the mean energy of the middle 80% of its filled states, over all its element's atoms, and its marks are the means around their 10% and 90% points. Its count includes its share of the bonds, so a formally empty shell has one too.", "What a shell has below the lowest energy that is counted, as in the 2s bands of N, O and F, is left out, so its count can be short.", "Energies are from the valence-band top, and states are counted down to −12 eV. A shell may have gaps between its marks, so its centre is a mean and needn't be a level. Weight in a distant band can pull a mark far out, and the centre too.", "The U lowers the filled states of the shell that it acts on and raises the empty ones, so these figures depend on its size.", "The shares of the highest filled and the lowest empty state are means over any states that are degenerate with them. Those within 0.3 eV can differ, since a flatter band nearby can outweigh that state.", "The rest of the states lies in shells that aren't named, such as most elements' outer s, or in no orbital, as between the atoms. At the lowest empty state it is so large that the named shells are a poor description. Most metals' empty p shells aren't projected on, so their neighbours' counts and shares take in part of that weight.", "The remaining notes are on the crystal's structure and ground state.", "In our tests on oxides, the gap in r²SCAN with a U missed measured ones by 0.5 eV on average, and was about as often too wide as too narrow.", "r²SCAN+U can choose the wrong magnetic order, or give one to a crystal that really has none."], "caution": "The crystal's structure or ground state is in some doubt; see the notes after the results.", "values": {"filled_shells": {"Mn 3d": {"electrons_per_atom": 5.2, "centre_eV": -2.45, "lower_mark_eV": -5.1, "upper_mark_eV": -0.6}, "Fe 3d": {"electrons_per_atom": 6.2, "centre_eV": -3.45, "lower_mark_eV": -6.2, "upper_mark_eV": -0.4}, "Si 3p": {"electrons_per_atom": 0.9, "centre_eV": -5.99, "lower_mark_eV": -7.1, "upper_mark_eV": -3.3}, "O 2p": {"electrons_per_atom": 5.2, "centre_eV": -4.49, "lower_mark_eV": -7.0, "upper_mark_eV": -1.9}}, "shares_within_0.3_eV_of_the_valence_band_top_percent": {"Fe 3d": 74, "O 2p": 13, "Mn 3d": 10, "the rest": 2}, "shares_within_0.3_eV_of_the_conduction_band_bottom_percent": {"Fe 3d": 90, "O 2p": 3, "the rest": 6}, "shares_of_the_highest_filled_state_percent": {"Fe 3d": 75, "O 2p": 13, "Mn 3d": 10, "the rest": 1}, "shares_of_the_lowest_empty_state_percent": {"Fe 3d": 47, "O 2p": 1, "Si 3p": 1, "Mn 3d": 1, "the rest": 50}}, "structure": {"cell": {"a": 10.641, "b": 6.154, "c": 4.861}, "sites": [["Mn", "4c", 0.2202, 0.25, 0.4914], ["Fe", "4a", 0, 0, 0], ["Si", "4c", 0.4062, 0.25, 0.9271], ["O", "4c", 0.0478, 0.25, 0.7141], ["O", "4c", 0.4111, 0.25, 0.2622], ["O", "8d", 0.1617, 0.5383, 0.2879]], "relaxed_in": "r²SCAN+U (U = 1.7 eV on Mn and 2.5 eV on Fe)", "starting_structure": "a calculated one from the Open Quantum Materials Database"}, "ground_state": {"method": "r²SCAN+U", "program": "our DFT code", "energy_above_hull_meV_per_atom": 0, "magnetic_order": "antiferromagnetic"}, "notes_on_the_results": {"notes": ["The remaining notes are on the crystal's structure and ground state.", "The electrons with a U may settle in several states, and this is the lowest that a search found in this cell."]}, "run_times": {"this_property": ["Our DFT code, r²SCAN+U single point with density of states (28 atoms, 60 k-points, 648-point k-mesh for the density of states, spin-polarised): 4.4 min on 16 vCPUs (Intel Xeon)."]}}